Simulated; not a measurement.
{"material": "amorphous Zn₆₉Ga₂₂In₉ oxide", "family": "amorphous oxide semiconductors", "design": {"base": "Zn", "second": "In", "second_percent": 9, "third": "Ga", "third_percent": 22, "fourth": null, "fourth_percent": 0}, "nominal_atomic_percent": {"Ga": 10.21, "In": 4.18, "O": 53.6, "Zn": 32.02}, "method": "One cell of this glass, which learned potentials quenched from the melt and DFT then relaxed. One cell's values scatter about the glass's. Springs kept the hot anions from pairing. So fast a quench leaves more disorder than a real glass has, and the composition may really crystallise or unmix. VASP then calculated the cells in r²SCAN+rVV10 at one k-point, without spin. A cell counts as relaxed if no force is over 0.15 eV/Å. A learned potential proposes how the ions follow a strain or a field, and directions in which it slides are pinned. That can leave one cell's modulus a fifth too high. The moduli are Voigt's averages, an upper bound. Neighbours are counted within 1.32 times the cation's usual distance to its three nearest anions, and their means are over the cations. The mean bond length averages each kind of bond's median. The formation energy is from the elements' crystals and molecules, whose runs had their own cutoff and k-meshes, with no correction. The electrons' responses are plain r²SCAN's. ε∞ is from our DFT code, by perturbation theory on a 3×3×3 mesh, with the cells as VASP had relaxed them. The ions' part of κ is VASP's, with Born charges from a finite field at one k-point. The spectrum is VASP's, of independent electrons on a 3×3×3 mesh, with the empty bands raised by HSE06's shift. Tauc's line is fitted where α is 30,000 to 200,000 per cm, and no gap is given where it ends well below the cells' lowest transitions. The index is at 633 nm, from our DFT code's ε∞, with that spectrum's dispersion.", "check_against_measurements": {"summary": "Against measurements on dense films and bulk glasses of oxides and oxynitrides, this method's mean error, and its root-mean-square error in a change, were: density 1% low and 5% (45 cases); Young's modulus 18% low and 21% (29 cases); index 1% high and 3% (34 cases); dielectric constant κ 3% low and 37% (76 cases); Tauc gap 13% low and 23% (31 cases, and 1 with no value). Over amorphous materials of all sorts, they were 1% high and 2% for 50 bond lengths, and 1% high and 13% for 53 coordination numbers. No formation energy or thermal conductivity was compared. Those cases had ε∞ from VASP's finite field at one k-point, so the index and κ with our DFT code's ε∞ haven't been compared with measurements.", "properties": {"density": {"bar": "met", "least_change_taken_as_resolved": "12%"}, "Young's modulus": {"bar": "missed, with an error in a change of 21% (23% among films), against a bar of 11% and 64% for predicting no change", "least_change_taken_as_resolved": "26%"}, "refractive index": {"bar": "missed, with an error in a change of 4.1% among films, against a bar of 3.5% and 19% for predicting no change", "least_change_taken_as_resolved": "7%"}, "dielectric constant κ": {"bar": "missed, with an error in a change of 37% (45% among films), against a bar of 15% and 90% for predicting no change", "least_change_taken_as_resolved": "57%"}, "mean bond length": {"bar": "missed, with an error in a change of 2.7% among films, against a bar of 2% and 22% for predicting no change", "least_change_taken_as_resolved": "4%"}, "mean coordination number": {"bar": "missed, with an error in a change of 13% (15% among films), against a bar of 10% and 69% for predicting no change", "least_change_taken_as_resolved": "17%"}}}, "atoms_in_the_cell": {"Ga": 10, "In": 4, "O": 53, "Zn": 32}, "density_g_per_cm3": 5.403, "youngs_modulus_gpa": 88.545, "mean_coordination": 4.13, "mean_bond_length_angstrom": 1.963, "formation_energy_ev_per_atom": -1.676, "static_dielectric_constant": 11.839, "refractive_index": 2.06, "bulk_modulus_gpa": 92.748, "shear_modulus_gpa": 33.017, "electronic_dielectric_constant": 3.994, "hse06_gap_between_levels_at_gamma_ev": 2.441, "failures": [], "structure_from_the_learned_potential": {"cubic_cell_side_angstrom": 10.843, "positions_angstrom": {"Ga": [[10.049, 9.737, 4.245], [1.394, 1.099, 5.328], [5.414, 0.801, 8.965], [8.073, 4.086, 0.202], [7.307, 10.832, 5.566], [2.053, 8.376, 9.419], [2.13, 0.848, 8.391], [1.051, 8.269, 6.346], [4.75, 4.098, 4.011], [3.257, 7.468, 1.365]], "In": [[4.814, 1.362, 5.819], [3.401, 10.548, 0.366], [10.754, 6.445, 3.758], [4.346, 9.091, 6.92]], "O": [[5.571, 10.187, 5.686], [6.771, 5.26, 6.961], [2.969, 8.036, 3.084], [6.73, 1.662, 4.996], [1.006, 2.866, 5.088], [6.217, 5.122, 3.943], [8.391, 5.358, 1.522], [3.106, 0.869, 4.641], [1.742, 7.717, 0.251], [8.382, 10.686, 7.009], [6.309, 6.667, 10.24], [0.578, 5.331, 2.112], [4.371, 4.71, 8.915], [10.261, 8.913, 5.859], [0.77, 4.894, 9.725], [6.228, 2.12, 7.963], [2.518, 9.245, 5.84], [7.349, 0.195, 10.095], [4.328, 3.03, 2.571], [2.199, 4.926, 7.321], [4.413, 8.76, 0.612], [9.686, 6.236, 7.324], [2.136, 10.221, 9.57], [6.298, 3.716, 0.378], [3.094, 4.999, 3.994], [7.655, 8.649, 1.537], [8.273, 4.493, 9.263], [3.618, 5.684, 1.078], [9.169, 2.944, 6.608], [1.256, 6.75, 5.296], [0.543, 0.094, 3.991], [1.745, 2.311, 9.387], [9.494, 2.905, 0.487], [4.574, 1.217, 10.542], [0.801, 7.879, 8.174], [3.637, 7.831, 8.612], [8.972, 2.871, 3.245], [0.891, 0.616, 7.017], [8.334, 10.391, 4.04], [5.564, 9.761, 8.617], [1.373, 2.644, 2.062], [10.053, 10.775, 1.111], [8.007, 8.012, 8.284], [6.36, 0.793, 2.085], [10.047, 8.29, 3.056], [4.447, 7.046, 6.069], [7.45, 7.767, 5.052], [3.851, 0.756, 7.673], [9.597, 1.742, 9.015], [9.736, 7.404, 10.803], [4.383, 3.435, 5.778], [9.35, 5.185, 4.596], [2.479, 0.024, 2.116]], "Zn": [[10.456, 3.524, 2.055], [2.352, 4.116, 5.607], [3.739, 6.105, 7.646], [0.425, 6.17, 0.325], [9.786, 7.524, 8.908], [6.872, 10.267, 0.951], [0.506, 5.564, 7.844], [6.192, 6.384, 5.433], [7.681, 8.486, 3.388], [9.802, 8.913, 1.17], [3.133, 6.879, 4.601], [5.465, 3.869, 7.481], [7.656, 1.484, 3.256], [10.78, 3.102, 9.759], [0.616, 0.802, 1.996], [2.459, 4.472, 2.142], [5.501, 2.22, 1.174], [5.084, 5.134, 10.755], [2.579, 3.984, 9.12], [9.848, 1.098, 7.233], [2.955, 1.786, 2.9], [2.65, 9.795, 3.838], [7.326, 6.103, 8.647], [8.648, 4.835, 6.467], [9.969, 3.193, 4.873], [7.816, 6.944, 0.627], [5.264, 8.203, 9.797], [8.722, 7.868, 6.445], [8.047, 2.769, 8.293], [7.6, 9.863, 8.576], [9.063, 0.992, 10.706], [7.944, 4.658, 3.275]]}}, "structure_relaxed_by_dft": {"cubic_cell_side_angstrom": 10.798, "positions_angstrom": {"Ga": [[9.998, 9.725, 4.202], [1.38, 1.106, 5.294], [5.418, 0.785, 8.972], [8.077, 4.058, 0.196], [7.241, 10.764, 5.507], [2.034, 8.332, 9.404], [2.114, 0.836, 8.345], [1.05, 8.254, 6.314], [4.73, 4.091, 3.989], [3.385, 7.484, 1.379]], "In": [[4.812, 1.382, 5.824], [3.309, 10.546, 0.379], [10.68, 6.416, 3.757], [4.317, 9.083, 6.903]], "O": [[5.491, 10.137, 5.579], [6.745, 5.224, 6.929], [3.228, 8.061, 3.108], [6.708, 1.675, 4.96], [1.008, 2.884, 5.051], [6.19, 5.131, 3.9], [8.411, 5.321, 1.524], [3.108, 0.888, 4.625], [1.819, 7.72, 0.32], [8.314, 10.599, 6.961], [6.296, 6.62, 10.201], [0.595, 5.321, 2.126], [4.362, 4.674, 8.9], [10.223, 8.916, 5.828], [0.764, 4.872, 9.698], [6.195, 2.09, 7.905], [2.519, 9.234, 5.81], [7.189, 0.183, 10.101], [4.288, 3.047, 2.53], [2.197, 4.916, 7.3], [4.532, 8.849, 0.618], [9.645, 6.22, 7.26], [2.076, 10.18, 9.543], [6.309, 3.653, 0.383], [3.085, 5.01, 3.967], [7.606, 8.594, 1.503], [8.27, 4.469, 9.208], [3.676, 5.69, 1.088], [9.151, 2.909, 6.588], [1.261, 6.739, 5.255], [0.37, 0.285, 3.971], [1.729, 2.294, 9.346], [9.472, 2.861, 0.486], [4.486, 1.247, 10.493], [0.8, 7.831, 8.14], [3.625, 7.802, 8.606], [8.911, 2.816, 3.195], [0.875, 0.591, 6.977], [8.258, 10.332, 3.979], [5.555, 9.703, 8.543], [1.378, 2.657, 1.989], [9.991, 10.737, 1.091], [7.975, 7.983, 8.282], [6.218, 0.701, 2.11], [10.017, 8.26, 3.034], [4.445, 7.036, 6.083], [7.429, 7.74, 5.031], [3.835, 0.716, 7.637], [9.508, 1.667, 8.987], [9.737, 7.368, 10.762], [4.356, 3.441, 5.761], [9.313, 5.115, 4.564], [2.432, 0.009, 2.156]], "Zn": [[10.414, 3.539, 2.052], [2.331, 4.142, 5.573], [3.734, 6.081, 7.643], [0.476, 6.158, 0.353], [9.751, 7.453, 8.875], [6.523, 10.064, 0.943], [0.503, 5.54, 7.815], [6.165, 6.37, 5.414], [7.652, 8.437, 3.354], [9.729, 8.889, 1.152], [3.145, 6.866, 4.599], [5.435, 3.851, 7.459], [7.6, 1.413, 3.185], [10.728, 3.037, 9.716], [0.565, 0.829, 2.002], [2.474, 4.471, 2.109], [5.47, 2.177, 1.177], [5.101, 5.077, 10.72], [2.561, 3.975, 9.099], [9.791, 1.038, 7.2], [2.911, 1.804, 2.886], [2.927, 9.794, 3.857], [7.302, 6.075, 8.598], [8.614, 4.802, 6.422], [9.909, 3.112, 4.828], [7.813, 6.894, 0.62], [5.278, 8.157, 9.724], [8.683, 7.891, 6.436], [8.01, 2.742, 8.241], [7.583, 9.836, 8.576], [8.916, 0.968, 10.696], [7.894, 4.595, 3.258]]}}, "run_times": ["r²SCAN response to a field in our DFT code, 4 runs (97 to 99 atoms): 25 to 31 s each on one H100."]}